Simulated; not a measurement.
{"formula": "NbS2F2", "space_group": "P-1", "property": "lattice thermal conductivity", "of": {"temperature_K": 300}, "method": {"name": "the phonons' Boltzmann equation with three-phonon, four-phonon and isotope scattering, and wave-like tunnelling between branches, on forces from r²SCAN+rVV10", "program": "The DFT code, phono3py 4.13 and FourPhonon 1.3, with our own scripts for the force constants", "known_error": "In our test of r²SCAN+rVV10 near 300 K on 14 crystals of layers or chains, and none of molecules, it was typically a factor of 1.4 from the measured value, and mostly too high."}, "notes": ["The conductivity is a mean over directions, for the perfect lattice as it is at 0 K, whether or not that survives to this temperature.", "The force constants were fitted to the forces in 142 randomly displaced supercells, with Born charges found by perturbation theory with r²SCAN.", "Across weak bonds the value is the least sure: in three layered crystals, other random supercells moved it by 11 to 24%, and the ratio of the best direction to the worst by up to 37%.", "The strongest bonds set the cubic forces' share, which says little of a loosely held atom.", "The carriers' medians are weighted by the heat that each mode carries, and that of the free path needn't be the product of the other two. These medians follow whichever modes still carry the heat, so more scattering can raise them.", "The carriers' speed along a direction is only its part that way, and the figures that name no direction are of the mean.", "Branches are counted from the lowest at each wavevector.", "The phonons' mesh has 891 wavevectors, and a listed mode's share of the heat is that of all its equivalent wavevectors together. The modes nearest Γ also stand for the longer waves that the mesh misses, so their shares, and those of the lowest frequencies, depend on the mesh.", "Tunnelling between branches is in the conductivity, and is left out of the shares of the heat and of the medians.", "The grains' walls are taken to scatter every phonon. The values by axis within one grain include tunnelling.", "The crystal is taken as perfectly ordered, and any mixing of its elements on one kind of site, as in a solid solution, would usually lower the conductivity, and greatly if their masses differ widely.", "An element's sites are numbered in the order in which the structure lists them.", "Wavevectors q are in the reciprocal axes of the conventional cell.", "The remaining notes are on the crystal's structure and ground state.", "The gap in r²SCAN+rVV10 is typically 20 to 30% too narrow, by our tests."], "values": {"conductivity_W_per_m_K": 13, "conductivity_by_axis_W_per_m_K": {"a": 15, "b": 22, "c": 5.5}, "principal_conductivities_W_per_m_K": [1.9, 15, 23], "isotopically_pure_conductivity_W_per_m_K": 13, "conductivity_in_100_nm_grains_W_per_m_K": 7.4, "conductivity_by_axis_within_one_100_nm_grain_W_per_m_K": {"a": 8.2, "b": 12, "c": 3.0}, "frequency_below_which_heat_is_carried_in_100_nm_grains_cm-1": {"50%": 75, "90%": 168}, "percent_of_heat_by_the_lowest_three_branches_in_100_nm_grains": 79, "lattice_thermal_diffusivity_mm2_per_s": 6.4, "isochoric_heat_capacity_MJ_per_m3_K": 2.08, "heat_carriers": {"median_free_path_nm": 75, "median_speed_km_per_s": 3.6, "median_lifetime_ps": 20, "percent_of_heat_capacity_that_carries_half_the_heat": 1.3}, "heat_carriers_along_the_best_direction": {"median_speed_km_per_s": 3.6, "median_lifetime_ps": 17, "percent_of_heat_capacity_that_carries_half_the_heat": 0.97}, "heat_carriers_along_the_worst_direction": {"median_speed_km_per_s": 1.5, "median_lifetime_ps": 45, "percent_of_heat_capacity_that_carries_half_the_heat": 0.13}, "frequency_below_which_heat_is_carried_cm-1": {"50%": 58, "90%": 128}, "percent_of_heat_by_frequency_cm-1": {"0 to 40": 17, "40 to 60": 34, "60 to 80": 18, "80 to 100": 14, "100 to 120": 5, "120 to 140": 3, "140 to 160": 2, "160 to 180": 2, "over 180": 4}, "percent_of_heat_by_branch": {"1": 20, "2": 30, "3": 38, "4": 2, "5": 2, "6": 2, "7 to 30": 6}, "modes_that_carry_the_most_heat": [{"branch": 3, "at": "q = (0, 1/9, 0)", "equivalent_wavevectors": 2, "frequency_cm-1": 48, "speed_km_per_s": 6.6, "lifetime_ps": 62, "percent_of_heat": 2.2}, {"branch": 3, "at": "q = (0, 1/9, −1/9)", "equivalent_wavevectors": 2, "frequency_cm-1": 48, "speed_km_per_s": 6.5, "lifetime_ps": 58, "percent_of_heat": 1.9}, {"branch": 3, "at": "q = (1/11, 0, −1/11)", "equivalent_wavevectors": 2, "frequency_cm-1": 41, "speed_km_per_s": 6.6, "lifetime_ps": 45, "percent_of_heat": 1.5}, {"branch": 3, "at": "q = (1/11, 0, 2/99)", "equivalent_wavevectors": 2, "frequency_cm-1": 41, "speed_km_per_s": 6.4, "lifetime_ps": 48, "percent_of_heat": 1.5}, {"branch": 3, "at": "q = (1/11, −1/9, 2/99)", "equivalent_wavevectors": 2, "frequency_cm-1": 46, "speed_km_per_s": 6.5, "lifetime_ps": 40, "percent_of_heat": 1.4}, {"branch": 2, "at": "q = (1/11, 0, −1/11)", "equivalent_wavevectors": 2, "frequency_cm-1": 20, "speed_km_per_s": 3.8, "lifetime_ps": 120, "percent_of_heat": 1.4}, {"branch": 3, "at": "q = (−1/11, 1/9, 1/11)", "equivalent_wavevectors": 2, "frequency_cm-1": 46, "speed_km_per_s": 6.5, "lifetime_ps": 39, "percent_of_heat": 1.2}, {"branch": 2, "at": "q = (1/11, −1/9, 2/99)", "equivalent_wavevectors": 2, "frequency_cm-1": 21, "speed_km_per_s": 2.9, "lifetime_ps": 160, "percent_of_heat": 1.1}], "heat_capacity_weighted_anharmonic_linewidth_percent_of_frequency": 1.1, "cubic_forces_at_classical_thermal_displacements_percent_of_harmonic": 15, "four_phonon_percent_of_heat_carrying_phonons_scattering": 6, "tunnelling_percent_of_conductivity": 1}, "structure": {"cell": {"a": 5.3, "b": 5.846, "c": 6.778, "alpha": 97.71, "beta": 109.86, "gamma": 116.85}, "sites": [["Nb", "2i", 0.1379, 0.2746, 0.5001], ["S", "2i", 0.2032, 0.9199, 0.3135], ["S", "2i", 0.2333, 0.1412, 0.8391], ["F", "2i", 0.2111, 0.6483, 0.6784], ["F", "2i", 0.3615, 0.4991, 0.3215]], "relaxed_in": "r²SCAN+rVV10", "starting_structure": "a guess, made by putting other elements into another crystal's structure, and relaxing or resizing it with learned potentials"}, "ground_state": {"method": "r²SCAN+rVV10", "program": "dft", "energy_above_hull_meV_per_atom": 14, "magnetic_order": "none"}, "notes_on_the_results": {"notes": ["The direction of the lowest principal value lies along the normal to a and b.", "The conductivity would be 6% higher without four-phonon scattering, and 3% lower in the relaxation-time approximation.", "Our own correction for the longest sound waves, which phono3py's mesh samples poorly, gives 10% of the conductivity.", "By the fitted force constants, the lowest optical mode at Γ is 121 cm⁻¹, with 83% of its kinetic energy on S (41% on S2 and 41% on S1) and 17% on F (11% on F1); and the lowest mode of the waves that double the cell, at q = (0, 0, 1/2), is 20 cm⁻¹, moving the atoms mostly along a, with 49% of its kinetic energy on Nb, 32% on S (17% on S1 and 16% on S2) and 19% on F. Under 40 cm⁻¹ the fit can be off by tens of cm⁻¹, and can hide a weak instability. A mode can be low because its atoms are heavy, so these shares needn't show which atom is held most loosely.", "A separate calculation of its harmonic spectrum, by frozen waves, found no imaginary mode at its own wavevectors."]}, "run_times": {"this_property": ["Drawing of randomly displaced supercells: 2 s on 4 vCPUs (AMD EPYC).", "r²SCAN+rVV10 single point, 124 runs: from 5 s (50 atoms, 9 k-points) to 14 s (50 atoms, 16 k-points) on 16 vCPUs, summing to 19 min.", "r²SCAN+rVV10 single point, 22 runs (30 atoms): from 15 s (9 k-points) to 28 s (12 k-points) on 4 vCPUs (AMD EPYC), summing to 6.5 min.", "r²SCAN DFPT permittivity and Born charges with their ground state (10 atoms, 100 k-points, further k-points of its own for the field's response): 19 s on 16 vCPUs (AMD EPYC).", "phono3py and FourPhonon, phonon Boltzmann transport with three-phonon scattering and randomly sampled four-phonon processes, after a fit of force constants to given forces (10 atoms, 891 three-phonon q-points): 8.4 min on 16 vCPUs (AMD EPYC).", "Together these used 7.9 vCPU-hours."]}}